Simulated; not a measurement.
{"formula": "Co6Ni5Ir", "space_group": "Cmmm", "property": "orbital make-up of the electronic states", "method": {"name": "r²SCAN, with Löwdin's projections of the states", "program": "our DFT code", "known_error": "In our tests on 61 crystals, our DFT code and VASP agreed within 0.05 eV on a centre and 1 point on a share nine times in ten, but another choice of orbitals often changes a share by 10 to 60% of itself, and typically moves a centre by 0.1 eV, or by 0.3 for an early metal's d and 0.7 for a metal's p."}, "notes": ["Our DFT code projects the states on free atoms' orbitals, made orthogonal by Löwdin's method, and our own script averages over energy, so counts and shares are approximate.", "A shell's centre is the mean energy of the middle 80% of its filled states, over all its element's atoms, and its marks are the means around their 10% and 90% points. Its count includes its share of the bonds, so a formally empty shell has one too.", "Energies are from the Fermi level, and states are counted down to −12 eV. A shell may have gaps between its marks, so its centre is a mean and needn't be a level. Weight in a distant band can pull a mark far out, and the centre too.", "Densities of states are of both spins, and are converged to about 5%, except beside narrow peaks and in dips. Those at the Fermi level are averaged over about 0.1 eV, so beside a steep edge they take in its tail.", "The rest of the states lies in shells that aren't named, such as most elements' outer s, or in no orbital, as between the atoms. Most metals' empty p shells aren't projected on, so their neighbours' counts and shares take in part of that weight.", "These states are calculated without spin–orbit coupling, which would split Ir 5d.", "The remaining notes are on the crystal's structure and ground state.", "r²SCAN puts the magnetic metals Cr, Fe and Co too low in energy beside many of their compounds, so one that has been made can seem unstable, most of all where that element is among its competing phases.", "The magnetic orders were compared without spin–orbit coupling, which is strong on Ir, and can change which is lowest.", "r²SCAN can give a metal moments that are too large, or that the real one lacks, and can choose the wrong order."], "structure": {"cell": {"a": 3.564, "b": 10.273, "c": 7.235}, "sites": [["Co", "4k", 0, 0, 0.2445], ["Co", "8n", 0, 0.3312, 0.2461], ["Ni", "2b", 0.5, 0, 0], ["Ni", "4i", 0, 0.1667, 0], ["Ni", "4j", 0, 0.1715, 0.5], ["Ir", "2c", 0.5, 0, 0.5]], "relaxed_in": "r²SCAN", "starting_structure": "a calculated one from the Alexandria database"}, "values": {"filled_shells": {"Co 3d": {"electrons_per_atom": 7.7, "centre_eV": -2.98, "lower_mark_eV": -5.1, "upper_mark_eV": -0.9}, "Ni 3d": {"electrons_per_atom": 8.8, "centre_eV": -2.34, "lower_mark_eV": -4.4, "upper_mark_eV": -0.8}, "Ir 5d": {"electrons_per_atom": 8.1, "centre_eV": -3.61, "lower_mark_eV": -5.8, "upper_mark_eV": -0.8}}, "states_at_the_fermi_level_per_eV_per_atom": 0.78, "mean_states_per_eV_per_atom_in_ranges_from_the_fermi_level": {"−1.5 to 0 eV": 1.32, "−0.3 to 0 eV": 0.9, "0 to 0.3 eV": 0.74, "0 to 1.5 eV": 0.98}, "shares_at_the_fermi_level_percent": {"Co 3d": 53, "Ni 3d": 30, "Ir 5d": 5, "the rest": 12}, "states_at_the_fermi_level_per_eV_per_atom_of_its_element": {"Co 3d": 0.83, "Ni 3d": 0.56, "Ir 5d": 0.51}}, "ground_state": {"method": "r²SCAN", "program": "our DFT code", "energy_above_hull_meV_per_atom": 21, "magnetic_order": "ferromagnetic"}, "notes_on_the_results": {"notes": ["Within 1.5 eV of the Fermi level the density of states, per eV and atom and averaged over about 0.1 eV, is highest (2.54) at the lower end of that range. Within 1.5 eV of the Fermi level it is lowest (0.40) at the upper end of that range."]}, "run_times": {"this_property": ["Our DFT code, r²SCAN single point with density of states (12 atoms, 605 k-points, 3,600-point k-mesh for the density of states, spin-polarised): 2.5 min on 16 vCPUs (Intel Xeon)."]}}